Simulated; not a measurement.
{"material": "amorphous Ta₀.₆Hf₀.₄O₂.₃ on Si", "family": "amorphous insulators on silicon, germanium and other cubic channels", "design": {"channel": "Si", "host": "Ta", "guest": "Hf", "share": 0.4, "nitrogen": 0}, "what": "one periodic stack of amorphous Ta₀.₆Hf₀.₄O₂.₃ and Si(001), with two interfaces", "formula": "Hf13Ta20O92Si88", "method": "A stack is periodic, with two abrupt interfaces on Si(001), and has no native oxide, interlayer, hydrogen or fixed charge. The insulator has just enough extra anions to take the electrons of the faces' cut bonds. The insulator was melted and quenched between the faces by the learned potential PET-MAD, with every mass set to 25 u, under restraints that keep the channel whole, its back bonds free of anions, the anions apart and the film unpolarised. Then r²SCAN relaxed it for up to about eight steps at one k-point, with the channel's inner planes held, and lined up the two sides by the potentials at their atoms. The insulator's edges are medians over 6 cells of the glass alone, which PET-MAD quenched and r²SCAN relaxed. They are from PBE0 with 1/ε∞ of exact exchange, in one snapshot of PET-MAD's zero-point and 300 K vibrations. The channel's edges are HSE06's at r²SCAN's lattice, with the valence edge raised as spin–orbit coupling raises r²SCAN's. The code is our DFT code, but for the channel's lattice and spin–orbit shift and the glass's ε∞, which are VASP's.", "check_against_measurements": {"summary": "This method failed its check, against internal photoemission from one group on 12 channels and photoemission from seven groups on silicon. Between channels, a change in the insulator's conduction edge over the channel's valence edge was 0.68 eV off (root mean square), where 0.5 was allowed and predicting no change gives 0.70. A change of insulator was 0.69 eV off for electrons, against 0.64, and 0.87 for holes, against 0.92. Without silica, both were about twice as far off as predicting no change. Against internal photoemission, the conduction edges of insulators other than silica lay 0.5 eV too low on silicon, on average, and 0.5 eV too high on germanium. Barriers for holes were 0.7 eV too high on average, and Al₂O₃'s and HfO₂'s on silicon 0.9 to 2.3 eV too high. Nine of the alloy channels weren't compared, SiGe among them. The channel's gap, which the barrier for electrons subtracts, is unchecked, as are the density, the permittivity and the bonds.", "properties": {}}, "caveats": ["The potential feels no long-range field, and it sets where the ions near the interface end up, and so the interface's dipole. Melting eight pairs again in r²SCAN moved their mean barriers by up to 0.7 eV, and the standard errors leave that out.", "A stack has a gap if r²SCAN gives it over 0.3 eV at its one k-point. The others are averaged in, and the mean is unsound if they are the majority.", "By our own rule, a cell is partly crystallised if its cations' strongest Bragg peak is over half a perfect crystal's. Glassy ones have 0.15 to 0.4 of it, and some lie between.", "The hybrid's gaps of these glasses can miss those of real films by about 2 eV either way. Silica's is 9.9 eV against a measured 8.9 (Afanas'ev and Stesmans, 2000)."], "against_photoemission": "This very pair wasn't compared. In the check's Ta₂O₅ on Si, the barrier for holes is 0.53 eV above one group's measured value. This design may miss by another amount.", "this_stack": {"electron_barrier_ev": 0.794, "hole_barrier_ev": 3.721, "r2scan_gap_at_one_k_point_ev": 0.685}, "mean_of_all_stacks": {"electron_barrier_ev": 0.899, "hole_barrier_ev": 3.616, "percent_with_a_gap": 100.0}, "partly_crystallised": false, "strongest_bragg_peak_of_the_cations": 0.283, "mean_atom_of_the_channel_faces": {"bonds_to_insulator_anions": 2.0, "bonds_to_insulator_cations": 0.0, "bonds_along_the_face": 0.0, "share_with_under_four_bonds": 0.0}, "largest_force_left_ev_angstrom": 0.056, "quench_ps": 13.8, "structure_from_learned_potential": {"lattice_angstrom": [[10.88, 0.0, 0.0], [0.0, 10.88, 0.0], [0.0, 0.0, 31.998]], "sites_fractional": [["Si", 0.0093, 0.0154, 0.4284], ["Si", 0.2187, 0.2173, 0.4227], ["Si", 0.9687, 0.4907, 0.4273], ["Si", 0.2728, 0.7584, 0.428], ["Si", 0.4617, 0.9799, 0.4248], ["Si", 0.7604, 0.2816, 0.4304], ["Si", 0.5015, 0.523, 0.427], ["Si", 0.714, 0.7229, 0.426], ["Si", 0.1202, 0.3805, 0.3868], ["Si", 0.3623, 0.1179, 0.3794], ["Si", 0.119, 0.8673, 0.3872], ["Si", 0.3741, 0.6289, 0.3803], ["Si", 0.6136, 0.3758, 0.3858], ["Si", 0.8647, 0.1269, 0.3876], ["Si", 0.6168, 0.8756, 0.3852], ["Si", 0.863, 0.6253, 0.3827], ["Si", 0.9962, 0.25, 0.3429], ["Si", 0.2396, 0.9893, 0.3396], ["Si", 0.9961, 0.7478, 0.3418], ["Si", 0.2473, 0.4979, 0.3414], ["Si", 0.4965, 0.2476, 0.3412], ["Si", 0.747, 0.9999, 0.3427], ["Si", 0.5001, 0.7522, 0.3392], ["Si", 0.7429, 0.4951, 0.3406], ["Si", 0.125, 0.125, 0.2975], ["Si", 0.375, 0.375, 0.2975], ["Si", 0.125, 0.625, 0.2975], ["Si", 0.375, 0.875, 0.2975], ["Si", 0.625, 0.125, 0.2975], ["Si", 0.875, 0.375, 0.2975], ["Si", 0.625, 0.625, 0.2975], ["Si", 0.875, 0.875, 0.2975], ["Si", 0.0, 0.0, 0.255], ["Si", 0.25, 0.25, 0.255], ["Si", 0.0, 0.5, 0.255], ["Si", 0.25, 0.75, 0.255], ["Si", 0.5, 0.0, 0.255], ["Si", 0.75, 0.25, 0.255], ["Si", 0.5, 0.5, 0.255], ["Si", 0.75, 0.75, 0.255], ["Si", 0.125, 0.375, 0.2125], ["Si", 0.375, 0.125, 0.2125], ["Si", 0.125, 0.875, 0.2125], ["Si", 0.375, 0.625, 0.2125], ["Si", 0.625, 0.375, 0.2125], ["Si", 0.875, 0.125, 0.2125], ["Si", 0.625, 0.875, 0.2125], ["Si", 0.875, 0.625, 0.2125], ["Si", 0.0, 0.25, 0.17], ["Si", 0.25, 0.0, 0.17], ["Si", 0.0, 0.75, 0.17], ["Si", 0.25, 0.5, 0.17], ["Si", 0.5, 0.25, 0.17], ["Si", 0.75, 0.0, 0.17], ["Si", 0.5, 0.75, 0.17], ["Si", 0.75, 0.5, 0.17], ["Si", 0.125, 0.125, 0.1275], ["Si", 0.375, 0.375, 0.1275], ["Si", 0.125, 0.625, 0.1275], ["Si", 0.375, 0.875, 0.1275], ["Si", 0.625, 0.125, 0.1275], ["Si", 0.875, 0.375, 0.1275], ["Si", 0.625, 0.625, 0.1275], ["Si", 0.875, 0.875, 0.1275], ["Si", 0.0039, 0.9973, 0.0854], ["Si", 0.2495, 0.25, 0.0835], ["Si", 0.0039, 0.497, 0.0839], ["Si", 0.2542, 0.7474, 0.0857], ["Si", 0.5001, 0.9995, 0.087], ["Si", 0.7463, 0.254, 0.087], ["Si", 0.5018, 0.4981, 0.0838], ["Si", 0.7559, 0.7445, 0.085], ["Si", 0.1227, 0.3673, 0.0385], ["Si", 0.3784, 0.1226, 0.0435], ["Si", 0.1369, 0.877, 0.0435], ["Si", 0.3754, 0.6212, 0.0417], ["Si", 0.6319, 0.3785, 0.0409], ["Si", 0.8686, 0.1227, 0.0486], ["Si", 0.6265, 0.8722, 0.0472], ["Si", 0.8861, 0.6279, 0.0406], ["Si", 0.9717, 0.2457, 0.0014], ["Si", 0.288, 0.9719, 0.0002], ["Si", 0.0295, 0.7455, 0.9995], ["Si", 0.2219, 0.5261, 0.9996], ["Si", 0.5249, 0.2256, 0.0034], ["Si", 0.7267, 0.0174, 0.0066], ["Si", 0.4938, 0.7652, 0.004], ["Si", 0.7907, 0.4739, 0.0003], ["Ta", 0.9644, 0.4863, 0.6544], ["O", 0.8184, 0.2642, 0.7288], ["Ta", 0.6292, 0.6081, 0.9214], ["O", 0.2746, 0.2222, 0.6214], ["Hf", 0.8397, 0.7256, 0.6085], ["O", 0.535, 0.7058, 0.8792], ["O", 0.0571, 0.6399, 0.6681], ["Hf", 0.4528, 0.6923, 0.6834], ["O", 0.0465, 0.4055, 0.6999], ["O", 0.0958, 0.1452, 0.5703], ["O", 0.1943, 0.9578, 0.6264], ["O", 0.7583, 0.625, 0.8752], ["O", 0.55, 0.047, 0.6078], ["Ta", 0.4585, 0.018, 0.8219], ["O", 0.3921, 0.5699, 0.8057], ["Ta", 0.8284, 0.6006, 0.8217], ["Ta", 0.5444, 0.6556, 0.8244], ["O", 0.9878, 0.8477, 0.6242], ["Hf", 0.171, 0.2852, 0.6754], ["O", 0.5967, 0.4885, 0.8274], ["O", 0.2746, 0.3657, 0.539], ["O", 0.3699, 0.8201, 0.7292], ["O", 0.7291, 0.213, 0.566], ["O", 0.6778, 0.0704, 0.6926], ["O", 0.8956, 0.9564, 0.7994], ["O", 0.3489, 0.075, 0.549], ["O", 0.513, 0.7772, 0.6318], ["O", 0.2512, 0.0171, 0.9538], ["O", 0.0551, 0.1495, 0.6611], ["O", 0.2052, 0.1375, 0.8403], ["O", 0.2768, 0.4767, 0.9548], ["O", 0.8054, 0.4676, 0.5256], ["Hf", 0.8473, 0.8799, 0.5117], ["O", 0.3409, 0.3562, 0.6892], ["Ta", 0.7866, 0.0493, 0.8284], ["O", 0.9956, 0.8315, 0.9599], ["O", 0.9455, 0.7201, 0.8142], ["O", 0.1361, 0.5826, 0.5414], ["Ta", 0.1459, 0.3094, 0.5724], ["O", 0.6314, 0.9729, 0.8225], ["Hf", 0.2992, 0.5494, 0.5113], ["O", 0.8754, 0.3764, 0.4344], ["O", 0.4402, 0.7964, 0.8051], ["Hf", 0.0129, 0.0417, 0.6139], ["O", 0.6909, 0.6853, 0.5799], ["O", 0.1246, 0.8658, 0.7086], ["O", 0.2866, 0.3102, 0.7875], ["O", 0.8943, 0.7835, 0.7348], ["O", 0.2932, 0.243, 0.4665], ["O", 0.488, 0.0608, 0.468], ["O", 0.5243, 0.3539, 0.7507], ["Ta", 0.6842, 0.3474, 0.5335], ["O", 0.5808, 0.5682, 0.7162], ["Ta", 0.014, 0.8433, 0.77], ["O", 0.8897, 0.9918, 0.5649], ["O", 0.9108, 0.7303, 0.5436], ["O", 0.4916, 0.1822, 0.826], ["Hf", 0.7402, 0.6664, 0.722], ["Ta", 0.4035, 0.1685, 0.504], ["O", 0.47, 0.2656, 0.9581], ["O", 0.3908, 0.8659, 0.9901], ["O", 0.6259, 0.1207, 0.9927], ["O", 0.0141, 0.377, 0.545], ["Ta", 0.3188, 0.6972, 0.7694], ["Hf", 0.3463, 0.061, 0.6125], ["O", 0.2514, 0.2369, 0.9175], ["O", 0.8329, 0.0342, 0.8825], ["O", 0.9581, 0.9645, 0.4727], ["Ta", 0.1805, 0.1784, 0.784], ["O", 0.4239, 0.4851, 0.468], ["Ta", 0.7581, 0.2163, 0.6746], ["O", 0.6859, 0.9602, 0.5314], ["Hf", 0.4538, 0.3673, 0.8082], ["Hf", 0.5325, 0.6104, 0.5912], ["O", 0.4049, 0.6339, 0.5494], ["Ta", 0.1324, 0.7872, 0.6557], ["Ta", 0.72, 0.0395, 0.5813], ["O", 0.2455, 0.6777, 0.469], ["O", 0.6045, 0.2986, 0.6675], ["O", 0.7691, 0.7812, 0.468], ["O", 0.8215, 0.5129, 0.7613], ["O", 0.571, 0.7152, 0.9634], ["O", 0.0302, 0.2696, 0.7814], ["O", 0.1164, 0.9951, 0.7717], ["O", 0.0833, 0.9974, 0.8928], ["O", 0.7842, 0.9655, 0.9642], ["O", 0.8971, 0.4411, 0.8299], ["Ta", 0.4985, 0.4088, 0.6955], ["O", 0.7095, 0.2694, 0.4776], ["O", 0.1233, 0.6327, 0.9865], ["O", 0.5945, 0.4479, 0.57], ["O", 0.1555, 0.7351, 0.7804], ["O", 0.791, 0.2161, 0.8117], ["O", 0.9353, 0.5616, 0.5978], ["O", 0.8818, 0.3601, 0.987], ["O", 0.4771, 0.5352, 0.6477], ["O", 0.8186, 0.6245, 0.6664], ["O", 0.8398, 0.3687, 0.6529], ["Ta", 0.9688, 0.5526, 0.5331], ["O", 0.6178, 0.7977, 0.7049], ["O", 0.5149, 0.2753, 0.5226], ["O", 0.2193, 0.1606, 0.7233], ["O", 0.1141, 0.1198, 0.4386], ["O", 0.367, 0.8722, 0.4406], ["O", 0.9949, 0.5501, 0.4731], ["O", 0.3805, 0.3875, 0.8669], ["O", 0.8331, 0.1206, 0.6307], ["O", 0.3357, 0.5908, 0.7256], ["O", 0.3543, 0.0335, 0.7756], ["Hf", 0.9432, 0.9921, 0.9349], ["O", 0.288, 0.7272, 0.6518], ["Ta", 0.2332, 0.0742, 0.8968], ["Ta", 0.3713, 0.3663, 0.9231], ["Ta", 0.8743, 0.342, 0.7787], ["O", 0.6921, 0.6957, 0.7922], ["O", 0.4027, 0.0049, 0.6733], ["O", 0.3757, 0.9894, 0.8726], ["O", 0.5215, 0.4826, 0.9254], ["Hf", 0.2749, 0.9816, 0.7196], ["O", 0.6136, 0.6182, 0.4402], ["Hf", 0.5905, 0.9345, 0.6607], ["O", 0.1038, 0.3963, 0.6241], ["O", 0.7363, 0.8982, 0.6227], ["O", 0.7527, 0.539, 0.9564], ["O", 0.9952, 0.1461, 0.9637]]}, "structure_after_r2scan": {"lattice_angstrom": [[10.88, 0.0, 0.0], [0.0, 10.88, 0.0], [0.0, 0.0, 31.998]], "sites_fractional": [["Si", 0.0169, 0.0179, 0.4232], ["Si", 0.221, 0.2215, 0.4177], ["Si", 0.9776, 0.4964, 0.4222], ["Si", 0.2806, 0.7647, 0.4281], ["Si", 0.4616, 0.9925, 0.4244], ["Si", 0.7765, 0.2809, 0.4265], ["Si", 0.5099, 0.5259, 0.423], ["Si", 0.7198, 0.7256, 0.4241], ["Si", 0.1253, 0.3849, 0.3834], ["Si", 0.3645, 0.1204, 0.3765], ["Si", 0.125, 0.8663, 0.3864], ["Si", 0.3777, 0.6337, 0.3799], ["Si", 0.6202, 0.3739, 0.3856], ["Si", 0.8715, 0.1275, 0.3842], ["Si", 0.6192, 0.8834, 0.3868], ["Si", 0.8653, 0.6298, 0.3803], ["Si", 0.9998, 0.2525, 0.3408], ["Si", 0.2413, 0.9892, 0.3385], ["Si", 0.9997, 0.7503, 0.3406], ["Si", 0.2524, 0.5029, 0.3399], ["Si", 0.4999, 0.2499, 0.3403], ["Si", 0.7482, 0.0006, 0.3417], ["Si", 0.5043, 0.7577, 0.3395], ["Si", 0.7449, 0.4958, 0.3398], ["Si", 0.125, 0.125, 0.2975], ["Si", 0.375, 0.375, 0.2975], ["Si", 0.125, 0.625, 0.2975], ["Si", 0.375, 0.875, 0.2975], ["Si", 0.625, 0.125, 0.2975], ["Si", 0.875, 0.375, 0.2975], ["Si", 0.625, 0.625, 0.2975], ["Si", 0.875, 0.875, 0.2975], ["Si", 0.0, 0.0, 0.255], ["Si", 0.25, 0.25, 0.255], ["Si", 0.0, 0.5, 0.255], ["Si", 0.25, 0.75, 0.255], ["Si", 0.5, 0.0, 0.255], ["Si", 0.75, 0.25, 0.255], ["Si", 0.5, 0.5, 0.255], ["Si", 0.75, 0.75, 0.255], ["Si", 0.125, 0.375, 0.2125], ["Si", 0.375, 0.125, 0.2125], ["Si", 0.125, 0.875, 0.2125], ["Si", 0.375, 0.625, 0.2125], ["Si", 0.625, 0.375, 0.2125], ["Si", 0.875, 0.125, 0.2125], ["Si", 0.625, 0.875, 0.2125], ["Si", 0.875, 0.625, 0.2125], ["Si", 0.0, 0.25, 0.17], ["Si", 0.25, 0.0, 0.17], ["Si", 0.0, 0.75, 0.17], ["Si", 0.25, 0.5, 0.17], ["Si", 0.5, 0.25, 0.17], ["Si", 0.75, 0.0, 0.17], ["Si", 0.5, 0.75, 0.17], ["Si", 0.75, 0.5, 0.17], ["Si", 0.125, 0.125, 0.1275], ["Si", 0.375, 0.375, 0.1275], ["Si", 0.125, 0.625, 0.1275], ["Si", 0.375, 0.875, 0.1275], ["Si", 0.625, 0.125, 0.1275], ["Si", 0.875, 0.375, 0.1275], ["Si", 0.625, 0.625, 0.1275], ["Si", 0.875, 0.875, 0.1275], ["Si", 0.0032, 0.9977, 0.0853], ["Si", 0.2501, 0.25, 0.0834], ["Si", 0.0032, 0.498, 0.0835], ["Si", 0.254, 0.7471, 0.0855], ["Si", 0.5009, 0.9989, 0.0866], ["Si", 0.7465, 0.2534, 0.0865], ["Si", 0.5018, 0.4976, 0.0834], ["Si", 0.7557, 0.7447, 0.0844], ["Si", 0.1225, 0.3678, 0.0382], ["Si", 0.3793, 0.1228, 0.0428], ["Si", 0.1348, 0.8763, 0.0431], ["Si", 0.3743, 0.6203, 0.0408], ["Si", 0.6308, 0.377, 0.0396], ["Si", 0.8686, 0.1222, 0.0476], ["Si", 0.6274, 0.8727, 0.0458], ["Si", 0.8859, 0.629, 0.0392], ["Si", 0.9719, 0.2471, 0.0011], ["Si", 0.2877, 0.9701, 0.0013], ["Si", 0.0314, 0.7454, 0.9976], ["Si", 0.2202, 0.5258, 0.9989], ["Si", 0.5261, 0.2226, 0.0018], ["Si", 0.7275, 0.0185, 0.005], ["Si", 0.4906, 0.7664, 0.0039], ["Si", 0.7913, 0.4721, 0.9998], ["Ta", 0.9954, 0.4873, 0.65], ["O", 0.8506, 0.2604, 0.725], ["Ta", 0.628, 0.6065, 0.9222], ["O", 0.3157, 0.2029, 0.6256], ["Hf", 0.8761, 0.7214, 0.6062], ["O", 0.5387, 0.6955, 0.8767], ["O", 0.0869, 0.647, 0.6537], ["Hf", 0.4844, 0.689, 0.68], ["O", 0.0826, 0.4097, 0.6935], ["O", 0.1228, 0.167, 0.5672], ["O", 0.227, 0.9526, 0.6124], ["O", 0.7591, 0.6141, 0.8739], ["O", 0.5846, 0.0397, 0.6042], ["Ta", 0.4483, 0.0331, 0.8268], ["O", 0.4048, 0.5565, 0.8015], ["Ta", 0.8372, 0.5812, 0.8229], ["Ta", 0.5577, 0.6455, 0.8224], ["O", 0.0163, 0.8547, 0.6176], ["Hf", 0.1987, 0.2745, 0.67], ["O", 0.6097, 0.4776, 0.8253], ["O", 0.3043, 0.3505, 0.5327], ["O", 0.3975, 0.8075, 0.7257], ["O", 0.7445, 0.2084, 0.5601], ["O", 0.7139, 0.0666, 0.6881], ["O", 0.8831, 0.9311, 0.8043], ["O", 0.3827, 0.0989, 0.5454], ["O", 0.5495, 0.7701, 0.6287], ["O", 0.2433, 0.0164, 0.9549], ["O", 0.0784, 0.1434, 0.6567], ["O", 0.2579, 0.1026, 0.8347], ["O", 0.2732, 0.4719, 0.9538], ["O", 0.8122, 0.483, 0.5168], ["Hf", 0.8692, 0.8741, 0.5075], ["O", 0.3648, 0.3463, 0.6881], ["Ta", 0.7806, 0.0391, 0.83], ["O", 0.0012, 0.8308, 0.9569], ["O", 0.9616, 0.6976, 0.8188], ["O", 0.1528, 0.5317, 0.5398], ["Ta", 0.1492, 0.3347, 0.5606], ["O", 0.6183, 0.9764, 0.8259], ["Hf", 0.3189, 0.5517, 0.5083], ["O", 0.8851, 0.383, 0.4309], ["O", 0.4502, 0.7751, 0.8008], ["Hf", 0.0417, 0.0464, 0.6066], ["O", 0.7242, 0.6784, 0.5794], ["O", 0.1727, 0.8798, 0.6963], ["O", 0.2964, 0.2949, 0.7848], ["O", 0.9234, 0.7782, 0.7357], ["O", 0.2936, 0.2555, 0.4607], ["O", 0.4836, 0.085, 0.4649], ["O", 0.5381, 0.3541, 0.7507], ["Ta", 0.7046, 0.3451, 0.5282], ["O", 0.6131, 0.5629, 0.7129], ["Ta", 0.0194, 0.8298, 0.7786], ["O", 0.9194, 0.9961, 0.5582], ["O", 0.941, 0.7261, 0.5401], ["O", 0.5002, 0.1914, 0.8297], ["Hf", 0.7691, 0.6573, 0.7211], ["Ta", 0.4099, 0.2054, 0.501], ["O", 0.4646, 0.2628, 0.9568], ["O", 0.3898, 0.8667, 0.9876], ["O", 0.6274, 0.1199, 0.9885], ["O", 0.0027, 0.3619, 0.5332], ["Ta", 0.3352, 0.6844, 0.7645], ["Hf", 0.3842, 0.0557, 0.6061], ["O", 0.2538, 0.2347, 0.9112], ["O", 0.8331, 0.0363, 0.8834], ["O", 0.9679, 0.9638, 0.4675], ["Ta", 0.1978, 0.1576, 0.7806], ["O", 0.4287, 0.4873, 0.4636], ["Ta", 0.7883, 0.2168, 0.6708], ["O", 0.7113, 0.953, 0.5279], ["Hf", 0.4589, 0.3664, 0.8076], ["Hf", 0.5628, 0.6038, 0.5889], ["O", 0.4298, 0.6244, 0.5479], ["Ta", 0.1719, 0.7968, 0.6458], ["Ta", 0.7501, 0.0379, 0.5764], ["O", 0.2578, 0.6873, 0.4712], ["O", 0.6332, 0.2988, 0.6684], ["O", 0.786, 0.7721, 0.4663], ["O", 0.8416, 0.5001, 0.7617], ["O", 0.5661, 0.7149, 0.9624], ["O", 0.0468, 0.251, 0.7825], ["O", 0.1086, 0.9813, 0.7751], ["O", 0.0858, 0.0085, 0.8886], ["O", 0.7921, 0.9657, 0.9636], ["O", 0.9037, 0.4214, 0.8308], ["Ta", 0.5195, 0.4063, 0.6951], ["O", 0.7429, 0.2588, 0.4752], ["O", 0.1247, 0.6329, 0.9836], ["O", 0.6257, 0.441, 0.5695], ["O", 0.1709, 0.7287, 0.7745], ["O", 0.7969, 0.1999, 0.8069], ["O", 0.9531, 0.5489, 0.5919], ["O", 0.8814, 0.3591, 0.9849], ["O", 0.5038, 0.5297, 0.6451], ["O", 0.854, 0.6194, 0.6657], ["O", 0.8712, 0.3663, 0.649], ["Ta", 0.9729, 0.5462, 0.5266], ["O", 0.6539, 0.7917, 0.7016], ["O", 0.5405, 0.3074, 0.5093], ["O", 0.2316, 0.1434, 0.7209], ["O", 0.1178, 0.1246, 0.4345], ["O", 0.3711, 0.8812, 0.4405], ["O", 0.0115, 0.5569, 0.4682], ["O", 0.3836, 0.3953, 0.8656], ["O", 0.8598, 0.1233, 0.6243], ["O", 0.3698, 0.5778, 0.7208], ["O", 0.3737, 0.0244, 0.7725], ["Hf", 0.9493, 0.9951, 0.9346], ["O", 0.3246, 0.7263, 0.6461], ["Ta", 0.2413, 0.0678, 0.8983], ["Ta", 0.3715, 0.3677, 0.9219], ["Ta", 0.891, 0.3244, 0.7789], ["O", 0.7093, 0.6824, 0.7909], ["O", 0.4423, 0.9922, 0.6684], ["O", 0.3934, 0.9838, 0.8807], ["O", 0.5212, 0.4806, 0.9261], ["Hf", 0.3218, 0.9756, 0.7135], ["O", 0.6186, 0.6216, 0.4383], ["Hf", 0.6314, 0.9276, 0.6568], ["O", 0.1298, 0.3884, 0.6176], ["O", 0.7723, 0.8941, 0.6181], ["O", 0.754, 0.5379, 0.9555], ["O", 0.9995, 0.1499, 0.9626]]}, "definitions": "The barrier for holes is the channel's valence edge less the insulator's, and that for electrons is the insulator's conduction edge less the channel's. By our own rule, the glass's valence edge passes over one filled level for every 20 anions, which in oxides usually puts it 0.2 to 0.7 eV under the highest, and with nitrogen can put it further. Its conduction edge passes over up to as many empty levels that are spread over fewer than ten atoms.", "run_times": ["r²SCAN and HSE06 on the channel's crystal in our DFT code (8 atoms): 26 s on 16 vCPUs (Intel Xeon).", "melt, quench and vibrations of the glass with PET-MAD, 6 runs (99 atoms): 2,014 to 2,420 s each on 4 vCPUs (AMD EPYC).", "r²SCAN relaxation of the glass in our DFT code, 6 runs (99 atoms): 110 to 450 s each on 16 vCPUs (AMD EPYC, Intel Xeon).", "levels of the glass in our DFT code, once with HSE06 and twice with dielectric-dependent PBE0, 6 runs (99 atoms): 310 to 580 s each on 16 vCPUs (AMD EPYC, Intel Xeon).", "melt and quench of the insulator on the channel with PET-MAD, 10 runs (213 atoms): 583 to 1,486 s each on 16 vCPUs (AMD EPYC, Intel Xeon).", "r²SCAN relaxation of the stack in our DFT code, 10 runs (213 atoms): 142 to 444 s each on 16 vCPUs (AMD EPYC, Intel Xeon)."]}